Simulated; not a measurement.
{"formula": "C12H8N6O2S2", "space_group": "P-1", "property": "spin–orbit splittings at the band edges", "method": {"name": "r²SCAN with spin–orbit coupling", "program": "dft", "known_error": "In our tests on 11 semiconductors with no atom heavier than tellurium, r²SCAN's split-off energies were typically 5% under the measured ones (in Carrier and Wei, arXiv:cond-mat/0403409), while its gaps are usually too narrow, and its spin splittings have had only one test against measurement (Sakano et al., arXiv:1205.3005)."}, "notes": ["The bands, and so the gap, were made self-consistent with spin–orbit coupling, with no atom moved.", "The crystal has an inversion, which with time reversal keeps every level twofold, so no band's spins are split.", "Coordinates of k are in the reciprocal axes of the conventional cell."], "caution": "The crystal's structure or ground state is in some doubt; see the notes after the results.", "structure": {"cell": {"a": 7.183, "b": 8.185, "c": 11.534, "alpha": 82.93, "beta": 81.13, "gamma": 68.37}, "sites": [["C", "2i", 0.0065, 0.4534, 0.2858], ["C", "2i", 0.0255, 0.0982, 0.3058], ["C", "2i", 0.0616, 0.7945, 0.6029], ["C", "2i", 0.072, 0.6186, 0.6131], ["C", "2i", 0.1024, 0.348, 0.1892], ["C", "2i", 0.1097, 0.1681, 0.2019], ["C", "2i", 0.3495, 0.7448, 0.8493], ["C", "2i", 0.3697, 0.895, 0.7863], ["C", "2i", 0.4317, 0.5873, 0.7877], ["C", "2i", 0.4522, 0.2587, 0.3908], ["C", "2i", 0.4703, 0.414, 0.3311], ["C", "2i", 0.4671, 0.8909, 0.6702], ["H", "2i", 0.0279, 0.9644, 0.3111], ["H", "2i", 0.1289, 0.8422, 0.5219], ["H", "2i", 0.1455, 0.5375, 0.5402], ["H", "2i", 0.2166, 0.8442, 1.0092], ["H", "2i", 0.2531, 0.6248, 1.0018], ["H", "2i", 0.3033, 1.0198, 0.8265], ["H", "2i", 0.376, 0.2594, 0.4794], ["H", "2i", 0.4755, 1.0136, 0.6268], ["O", "2i", 0.0573, 0.7003, 0.191], ["O", "2i", 0.0975, 0.2799, 0.6319], ["N", "2i", 0.0122, 0.3643, 0.7186], ["N", "2i", 0.191, 0.3903, 0.0849], ["N", "2i", 0.2029, 0.0807, 0.1055], ["N", "2i", 0.2574, 0.7399, 0.96], ["N", "2i", 0.4036, 0.5752, 0.3728], ["N", "2i", 0.4246, 0.4305, 0.8321], ["S", "2i", 0.2734, 0.2158, 0.0125], ["S", "2i", 0.4644, 0.7042, 0.2694]], "relaxed_in": "r²SCAN+rVV10", "starting_structure": "a measured one from the Crystallography Open Database"}, "values": {"r²SCAN_gap_without_the_coupling_eV": 0.81, "r²SCAN_gap_with_the_coupling_eV": 0.81, "valence_top_at": "near k = (0.33, 0.25, 0.58)", "conduction_bottom_at": "zone-boundary point k = (0, 0.5, 0.5)", "valence_spin_splitting_meV": 0, "valence_spin_splitting_coefficient_α_eV_Å": 0, "conduction_spin_splitting_meV": 0, "conduction_spin_splitting_coefficient_α_eV_Å": 0}, "ground_state": {"method": "r²SCAN+rVV10", "program": "dft", "energy_above_hull_meV_per_atom": 340, "magnetic_order": "none"}, "notes_on_the_results": {"notes": ["Without the coupling, neither edge is a threefold level that lies clear of the other bands, so no split-off energy is given.", "The remaining notes are on the crystal's structure and ground state.", "Its volume ends 8% smaller than in the measured structure from which it began. The calculation leaves out thermal and zero-point expansion.", "In our tests on crystals of molecules, so narrow a gap in r²SCAN+rVV10 was typically 25 to 40% narrower than HSE06's, which may itself be too narrow."]}, "run_times": {"this_property": ["r²SCAN single point, 2 runs (60 atoms): 10 s (18 k-points) and 28 s (80 k-points) on 16 vCPUs.", "r²SCAN single point with band energies, 2 runs (60 atoms, 48 k-points): 51 s (bands at 129 k-points) and 51 s (bands at 92 k-points) on 16 vCPUs.", "r²SCAN+SOC single point with band energies (60 atoms, 24 k-points, with a search for the band edges over many further k-points): 34 s on 16 vCPUs (AMD EPYC).", "Together these used 46 vCPU-minutes."]}}